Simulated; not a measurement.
{"formula": "SrPt3Rh4O12", "space_group": "Im-3", "property": "orbital make-up of the electronic states", "method": {"name": "r²SCAN, with Löwdin's projections of the states", "program": "our DFT code", "known_error": "In our tests on 61 crystals, our DFT code and VASP agreed within 0.05 eV on a centre and 1 point on a share nine times in ten, but another choice of orbitals often changes a share by 10 to 60% of itself, and typically moves a centre by 0.1 eV, or by 0.3 for an early metal's d and 0.7 for a metal's p."}, "notes": ["Our DFT code projects the states on free atoms' orbitals, made orthogonal by Löwdin's method, and our own script averages over energy, so counts and shares are approximate.", "A shell's centre is the mean energy of the middle 80% of its filled states, over all its element's atoms, and its marks are the means around their 10% and 90% points. Its count includes its share of the bonds, so a formally empty shell has one too.", "What a shell has below the lowest energy that is counted, as in the 2s bands of N, O and F, is left out, so its count can be short.", "Energies are from the Fermi level, and states are counted down to −12 eV. A shell may have gaps between its marks, so its centre is a mean and needn't be a level. Weight in a distant band can pull a mark far out, and the centre too.", "Densities of states are of both spins, and are converged to about 5%, except beside narrow peaks and in dips. Those at the Fermi level are averaged over about 0.1 eV, so beside a steep edge they take in its tail.", "The rest of the states lies in shells that aren't named, such as most elements' outer s, or in no orbital, as between the atoms. Most metals' empty p shells aren't projected on, so their neighbours' counts and shares take in part of that weight.", "The empty d shell of Sr is projected on for the shares, and not for the counts.", "The d shell of Sr is wide enough to take in part of the neighbours' states, so its weight at the Fermi level can be too high.", "These states are calculated without spin–orbit coupling, which would split Pt 5d.", "The remaining notes are on the crystal's structure and ground state.", "Without a U, r²SCAN can turn an insulating oxide or halide with moments into a metal.", "r²SCAN can give a metal moments that are too large, or that the real one lacks, and can choose the wrong order."], "values": {"filled_shells": {"Pt 5d": {"electrons_per_atom": 8.0, "centre_eV": -2.76, "lower_mark_eV": -7.0, "upper_mark_eV": -0.6}, "Rh 4d": {"electrons_per_atom": 7.2, "centre_eV": -2.8, "lower_mark_eV": -6.9, "upper_mark_eV": -0.5}, "O 2p": {"electrons_per_atom": 4.9, "centre_eV": -4.66, "lower_mark_eV": -7.2, "upper_mark_eV": -1.0}}, "states_at_the_fermi_level_per_eV_per_atom": 0.27, "mean_states_per_eV_per_atom_in_ranges_from_the_fermi_level": {"−1.5 to 0 eV": 1.07, "−0.3 to 0 eV": 0.69, "0 to 0.3 eV": 0.32, "0 to 1.5 eV": 0.21}, "shares_at_the_fermi_level_percent": {"O 2p": 42, "Rh 4d": 31, "Pt 5d": 24, "Sr 4d": 1, "the rest": 3}, "states_at_the_fermi_level_per_eV_per_atom_of_its_element": {"Sr 4d": 0.04, "Pt 5d": 0.43, "Rh 4d": 0.41, "O 2p": 0.19}}, "structure": {"cell": {"a": 7.598}, "sites": [["Sr", "2a", 0, 0, 0], ["Pt", "6b", 0, 0.5, 0.5], ["Rh", "8c", 0.25, 0.25, 0.25], ["O", "24g", 0, 0.1736, 0.3096]], "relaxed_in": "r²SCAN", "starting_structure": "a calculated one from the Alexandria database"}, "ground_state": {"method": "r²SCAN", "program": "our DFT code", "energy_above_hull_meV_per_atom": 41, "magnetic_order": "ferromagnetic"}, "notes_on_the_results": {"notes": ["Within 1.5 eV of the Fermi level the density of states, per eV and atom and averaged over about 0.1 eV, is highest (1.34) at −1.15 eV. It stays above half of that from −2.08 to −0.12 eV, which reaches beyond those 1.5 eV. Within 1.5 eV of the Fermi level it is lowest (0.072) at +0.95 eV."]}, "run_times": {"this_property": ["Our DFT code, r²SCAN single point with density of states, 2 runs (20 atoms, 7×7×7 k-mesh, 12×12×12 k-mesh for the density of states, spin-polarised): 48 to 60 s each on 16 vCPUs.", "Of these, the runs added for the analysis of the shells (methods run: r²SCAN) used 13 vCPU-minutes.", "Of these, the runs added for the analysis of the Fermi level (methods run: r²SCAN) used 16 vCPU-minutes.", "A calculation may also rest on runs that weren't added for it."]}}